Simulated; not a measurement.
{"film": "amorphous In–Ga oxide (In:Ga = 3:1)", "defect": "one added H", "series": "Added H atoms in amorphous In–Ga oxide (In:Ga = 3:1), from site to site", "method": "Plane-wave PAW DFT in our DFT code, at the one k-point (¼, ¼, ¼) and at the film's own fixed lattice. r²SCAN found the structures, with the middle of a smooth cutoff at 330 eV in the searches and then at 540 eV. HSE06, DD-PBE0 and HISS are single points at those structures, at 510 eV. DD-PBE0 has 1/ε∞ = 0.255 of exact exchange, by the film's calculated ε∞, and HISS is a double range-separated hybrid. An even number of electrons was relaxed without spin, and then tested for a lower magnetic state in r²SCAN, but in the hybrids only at saddles with a narrow gap. \"HSE06, relaxed\" is no single point, but has each structure converged again in HSE06. At each charge DFT relaxed starting structures about the site, and for a full shell that stayed there a learned potential proposed more. The lowest form at the site was taken, which needn't be the lowest in the cell. Where hops were searched, it then settled, step by step, into any lower minimum that it reaches with its electrons kept, either over less than 0.2 eV or, if that minimum is no hop away, by a way no higher than its lowest hop. Values are for the settled form unless they say otherwise. H was searched throughout one sphere, of radius 3.5 Å about an O, so its forms lie at different places. At +1 it's a hydroxyl. At −1 it was searched as H⁻ on metal, and separately as a hydroxyl beside two electrons that metals trap within 4.2 Å of the H, and a level takes the lower of those in each method unless it says otherwise. That second search mostly began by drawing two metals together as the O between them made way. It had no learned potential, hops or settling, so how fast its form arises is unknown, and charge 0 wasn't started from it. A hop moves an O or H by over 1.5 Å to another site, or changes what an H is bonded to. It keeps any trapped electrons at every minimum and saddle on its way, and in r²SCAN has a barrier back of at least 0.15 eV. Its barrier is r²SCAN's highest saddle over the start, with no zero-point energy or correction for images. Where it has several, those within 0.1 eV of that one were tested too, and some lower ones, as where its prefactor is large. Its rate adds the waiting time over any of them that lengthens the wait by a quarter or more in some method. An untested one may still be the slowest. A rate is along that one way, and counts no time in any minimum but the start. A hop's end may fall further. A single hop may be undone, so these aren't the activation energies of diffusion. Climbing-image nudged elastic bands (NEBs) ran towards the likeliest neighbouring minima. A saddle was sought at each hump, and any that converged was relaxed down both sides, until saddles, or NEBs with no hump, joined the two ends, or a few rounds had run. The lowest hops found are given, with each sort of end in turn. Rates are from harmonic transition-state theory with quantum modes and no thermal expansion, times Skodje and Truhlar's tunnelling factor for a parabolic barrier. A prefactor is one saddle's rate divided by exp(−barrier/kT), so it includes the zero-point energy, which the barrier leaves out. Every method's rate has r²SCAN's prefactor, in which any other mode within 15 cm⁻¹ of zero counts as 15. The modes are the whole cell's, at the lower cutoff. Structures and charges are r²SCAN's. In, Ga and Zn count as bonded to O within 2.65, 2.35 and 2.5 Å, and to H within 2.45, 2.2 and 2.25. A bond to O is broken or made if it passes that by 0.15 Å on both sides. Coordinates are in Å from the O, the vacant site, the H or the middle of two H.", "film's_making": "The film is modelled by 8 cubic, periodic and stoichiometric cells of 180 atoms, with no surface and no hydrogen of their own. A learned potential cooled each from a melt, at 10 K/ps from 1,900 to 700 K, at no pressure. r²SCAN relaxed the cells to zero pressure, though a cube keeps a shear stress of about 1 GPa, and aged them: it put a vacancy (neutral, and +2) or a proton at each O, or a hydride beside each metal atom, relaxed, undid that and relaxed again, and kept any form that was over 0.04 eV lower with no O–O or metal–metal bond. A wider search can still find lower ones. A sputtered or ALD film isn't made so, and its structure may differ.", "known_errors": "At 34 sites r²SCAN's search was repeated with twice the effort and another seed. Of their 50 lowest barriers, 37 stayed within 0.05 eV. The rest moved by a median of 24%, and three several-fold, mostly as the defect began in another form. At the full cutoff and with opposite finite differences, 12 hops' r²SCAN prefactors moved by 0.08 of a decade (root mean square; 20%), but the harmonic approximation itself wasn't tested. Converged again in cells eight times as large, in r²SCAN at the lower cutoff, 61 barriers moved by 0.10 eV (root mean square; 12% of their mean), and most where the defect rearranges the film widely. Nine more had saddles whose filled level lay over r²SCAN's conduction edge or within 0.3 eV of it, and at least four of those ionised. Even with their electrons kept at the defect, the nine fell by 25% on average (17% in HSE06 at those structures), and two by over 75%. At the same structures, 31 r²SCAN barriers differed in VASP by 0.05 eV (root mean square; 6%). Against the RPA at the same structures, 36 barriers of defects with H were on average 12% lower in r²SCAN, and 7 to 8% in HSE06 and DD-PBE0, while HISS's scattered by 12%. For 24 of bare vacancies, the root mean square difference was 5% in HSE06 and DD-PBE0, 10% in r²SCAN and 14% in HISS. ", "lab_check": "We found no measurement of single hops in a film, or of H⁻'s, so only H⁺'s long-range diffusion was tested. For H⁺ in crystalline In₂O₃, HSE06's diffusivity at 450 °C was 6 times the measured one, within our bar of 30 times, but its activation energy was 44% (0.21 eV) too high, which misses our bar of 25%. In amorphous InGaZnO₄, HSE06's diffusivity (a geometric mean of eight cells) was off from four measured ones by a factor of 12 (from the logarithms' root mean square), within the bar of 30, being about 12 times too low at 100 °C and 19 times too high at 400. Its activation energy was 54% (0.44 eV) over the slope through those four, which misses the bar of 25%, and the other methods' were 46 to 68% over. The search was widened after the first comparison, in which HSE06 had a factor of 14 and 61%. The four are from one study, by way of a later paper's figure, of films rich in H whose ratio we took to be 1:1:1, and don't lie on one line: deuterium's slope up to 200 °C is 0.89 eV, and H's from 300 °C is 1.29. In crystalline ZnO, where we set no bar as measured slopes disagree, HSE06's diffusivity at 300 °C was about 85 times two measured ones, which traps may lower. Models of films' anneals and transistors' drift that were built on like calculations have missed their tests against measurements.", "cell": {"atoms": "In54 Ga18 O108", "side_Å": 13.35, "film's_density_g/cm³": 6.51}, "site": "cell 3, site 103, an O that was chosen at random, apart from its cell's others", "charges": [{"charge": "+1", "start": {"hydrogen_is": "a hydroxyl", "hydrogen": [{"nearest_O_Å": 0.994, "next_O_Å": 1.68, "between_those_O_Å": 2.59, "nearest_O's_metals": "Ga at 1.91 Å (4 O), In at 2.22 Å (6 O), In at 2.27 Å (6 O)", "Bader_charge_e": 0.62}]}, "search": "33 relaxations at neighbouring places, 38 NEBs and 42 saddles", "hops": [{"hop": "the proton moves to another O", "saddles_on_the_way": 2, "H_moves_Å": [2.48], "film's_change": {"furthest_move": "In by 0.81 Å", "move_over_0.5_Å": "1 In", "bonds_broken": "2 In–O", "bonds_made": "1 In–O"}, "saddle": {"its_unstable_mode_moves_most": "H", "hydrogen": [{"nearest_O_Å": 1.221, "next_O_Å": 1.24, "between_those_O_Å": 2.45, "nearest_O's_metals": "Ga at 1.98 Å (4 O), In at 2.26 Å (6 O), In at 2.29 Å (5 O)", "Bader_charge_e": 0.6}], "atoms_within_3.5_Å_of_the_moving_H_xyz": "H 0.00 0.00 0.00; O -1.09 -0.40 0.38; O 1.09 0.57 -0.17; In 1.31 -0.14 1.89; Ga -1.41 1.31 1.33; In -1.66 0.52 -1.61; O -1.23 2.18 -0.26; O 0.21 1.74 2.14; O 0.18 0.29 -2.79; In 2.21 0.33 -1.93; O 2.33 -1.66 0.91; In 1.60 2.53 0.56; In -1.32 -2.33 1.60; O -0.29 -1.13 2.91", "imaginary_wavenumber_cm⁻¹": 1019}, "end": {"hydrogen_is": "a hydroxyl", "hydrogen": [{"nearest_O_Å": 0.987, "next_O_Å": 1.87, "between_those_O_Å": 2.75, "nearest_O's_metals": "Ga at 2.04 Å (4 O), In at 2.33 Å (6 O), In at 2.33 Å (5 O)", "Bader_charge_e": 0.58}]}, "end_over_the_start_eV": {"r²SCAN": 0.72, "HSE06": 0.75, "DD-PBE0": 0.75, "HISS": 0.81, "HSE06, relaxed": 0.76}, "barrier_eV": {"r²SCAN": 0.92, "HSE06": 0.99, "DD-PBE0": 1.0, "HISS": 1.14, "HSE06, relaxed": 1.01}, "barrier's_range_across_methods": {"eV": 0.23, "percent_of_their_mean": 22}, "zero-point_change_eV": -0.12, "rates": {"100 °C": {"prefactor_THz": 180.0, "log10_of_the_rate_per_second": {"r²SCAN": 1.9, "HSE06": 0.8, "DD-PBE0": 0.7, "HISS": -1.2, "HSE06, relaxed": 0.6}, "range_in_decades": 3.1, "H's_rate_over_D's": 3.6}, "250 °C": {"prefactor_THz": 55.0, "log10_of_the_rate_per_second": {"r²SCAN": 4.9, "HSE06": 4.2, "DD-PBE0": 4.1, "HISS": 2.7, "HSE06, relaxed": 4.0}, "range_in_decades": 2.2, "H's_rate_over_D's": 2.6}, "400 °C": {"prefactor_THz": 31.0, "log10_of_the_rate_per_second": {"r²SCAN": 6.6, "HSE06": 6.0, "DD-PBE0": 6.0, "HISS": 4.9, "HSE06, relaxed": 5.9}, "range_in_decades": 1.7, "H's_rate_over_D's": 2.2}}}, {"hop": "the proton moves to another O", "saddles_on_the_way": 1, "H_moves_Å": [1.57], "film's_change": {"furthest_move": "O by 0.25 Å"}, "saddle": {"its_unstable_mode_moves_most": "H", "hydrogen": [{"nearest_O_Å": 1.214, "next_O_Å": 1.27, "between_those_O_Å": 2.36, "nearest_O's_metals": "Ga at 1.95 Å (4 O), In at 2.19 Å (6 O), In at 2.20 Å (6 O)", "Bader_charge_e": 0.6}], "atoms_within_3.5_Å_of_the_moving_H_xyz": "H 0.00 0.00 0.00; O 0.37 -0.41 1.08; O -0.93 -0.11 -0.87; Ga -1.31 -1.28 0.60; O 1.62 -1.18 -1.15; O 1.76 2.05 0.60; In 1.63 -2.18 0.72; In 2.70 0.56 -0.60; In 0.62 1.23 2.52; O -1.00 2.29 1.62; O -2.52 -0.53 1.65; O -1.22 -2.77 -0.45; In -1.13 -1.78 -2.34; In -2.32 1.05 -2.04; O 1.80 1.60 -2.24; In 0.75 3.16 -1.24", "imaginary_wavenumber_cm⁻¹": 1248}, "end": {"hydrogen_is": "a hydroxyl", "hydrogen": [{"nearest_O_Å": 0.98, "next_O_Å": 2.01, "between_those_O_Å": 2.63, "nearest_O's_metals": "Ga at 1.98 Å (4 O), In at 2.23 Å (6 O), In at 2.26 Å (6 O)", "Bader_charge_e": 0.6}]}, "end_over_the_start_eV": {"r²SCAN": 0.61, "HSE06": 0.6, "DD-PBE0": 0.6, "HISS": 0.64, "HSE06, relaxed": 0.61}, "barrier_eV": {"r²SCAN": 0.92, "HSE06": 0.98, "DD-PBE0": 0.99, "HISS": 1.13, "HSE06, relaxed": 0.99}, "barrier's_range_across_methods": {"eV": 0.22, "percent_of_their_mean": 22}, "zero-point_change_eV": -0.12, "rates": {"100 °C": {"prefactor_THz": 430.0, "log10_of_the_rate_per_second": {"r²SCAN": 2.2, "HSE06": 1.3, "DD-PBE0": 1.2, "HISS": -0.7, "HSE06, relaxed": 1.2}, "range_in_decades": 2.9, "H's_rate_over_D's": 5.2}, "250 °C": {"prefactor_THz": 100.0, "log10_of_the_rate_per_second": {"r²SCAN": 5.2, "HSE06": 4.5, "DD-PBE0": 4.4, "HISS": 3.1, "HSE06, relaxed": 4.4}, "range_in_decades": 2.1, "H's_rate_over_D's": 3.0}, "400 °C": {"prefactor_THz": 51.0, "log10_of_the_rate_per_second": {"r²SCAN": 6.8, "HSE06": 6.3, "DD-PBE0": 6.3, "HISS": 5.2, "HSE06, relaxed": 6.3}, "range_in_decades": 1.6, "H's_rate_over_D's": 2.3}}}, {"hop": "the proton moves to another O", "saddles_on_the_way": 2, "H_moves_Å": [3.93], "film's_change": {"furthest_move": "In by 0.87 Å", "move_over_0.5_Å": "1 In and 1 O", "bonds_broken": "2 In–O", "bonds_made": "1 In–O"}, "saddle": {"its_unstable_mode_moves_most": "H", "hydrogen": [{"nearest_O_Å": 1.203, "next_O_Å": 1.23, "between_those_O_Å": 2.41, "nearest_O's_metals": "In at 2.20 Å (6 O), In at 2.25 Å (5 O), In at 2.38 Å (6 O)", "Bader_charge_e": 0.6}], "atoms_within_3.5_Å_of_the_moving_H_xyz": "H 0.00 0.00 0.00; O -0.49 -0.07 -1.09; O 0.70 0.30 0.97; In 2.19 0.11 -0.54; In -2.38 0.01 0.05; In -0.11 2.23 -1.56; O -1.79 1.77 1.24; O -2.06 -0.81 2.00; In 0.85 2.19 1.96; O 2.21 -1.93 -0.90; O 1.79 1.55 -1.95; In 0.58 -0.54 3.09; O -2.13 2.15 -1.37; In -1.38 -1.31 -2.75; O 0.74 3.38 0.21; O 1.71 -2.01 2.25", "imaginary_wavenumber_cm⁻¹": 922}, "end": {"hydrogen_is": "a hydroxyl", "hydrogen": [{"nearest_O_Å": 0.981, "next_O_Å": 2.06, "between_those_O_Å": 2.94, "nearest_O's_metals": "In at 2.19 Å (5 O), In at 2.32 Å (6 O), In at 2.38 Å (5 O)", "Bader_charge_e": 0.58}]}, "end_over_the_start_eV": {"r²SCAN": 0.32, "HSE06": 0.3, "DD-PBE0": 0.3, "HISS": 0.3, "HSE06, relaxed": 0.3}, "barrier_eV": {"r²SCAN": 0.92, "HSE06": 0.94, "DD-PBE0": 0.95, "HISS": 1.02, "HSE06, relaxed": 0.94}, "barrier's_range_across_methods": {"eV": 0.09, "percent_of_their_mean": 10}, "zero-point_change_eV": -0.13, "rates": {"100 °C": {"prefactor_THz": 1200.0, "log10_of_the_rate_per_second": {"r²SCAN": 2.6, "HSE06": 2.4, "DD-PBE0": 2.3, "HISS": 1.3, "HSE06, relaxed": 2.3}, "range_in_decades": 1.3, "H's_rate_over_D's": 4.5}, "250 °C": {"prefactor_THz": 350.0, "log10_of_the_rate_per_second": {"r²SCAN": 5.6, "HSE06": 5.5, "DD-PBE0": 5.4, "HISS": 4.7, "HSE06, relaxed": 5.4}, "range_in_decades": 0.9, "H's_rate_over_D's": 2.8}, "400 °C": {"prefactor_THz": 190.0, "log10_of_the_rate_per_second": {"r²SCAN": 7.4, "HSE06": 7.3, "DD-PBE0": 7.2, "HISS": 6.7, "HSE06, relaxed": 7.2}, "range_in_decades": 0.7, "H's_rate_over_D's": 2.3}}}], "notes": ["It also shifts to and from a neighbouring place, over less than 0.2 eV and with too low a barrier back to count as a hop."]}, {"charge": "−1", "start": {"hydrogen_is": "H on metal", "hydrogen": [{"nearest_O_Å": 2.476, "its_metals": "In at 1.80 Å (5 O), In at 1.92 Å (5 O)", "Bader_charge_e": -0.43}]}, "search": "22 relaxations at neighbouring places, 17 NEBs and 20 saddles", "ionising": "It can give electrons to the conduction band, as it becomes a hydroxyl. In r²SCAN the lowest such way found has its top 1.06 eV over the start. That is only an upper bound, and has no rate, since the band lies well over its true edge at this k-point. That way is lower than any hop that was found at this charge, so in r²SCAN it would probably ionise first.", "hops": [{"hop": "H moves among the metals", "saddles_on_the_way": 2, "H_moves_Å": [3.06], "film's_change": {"furthest_move": "O by 1.48 Å", "move_over_0.5_Å": "4 O, 2 In and 1 Ga", "bonds_broken": "5 In–O and 1 Ga–O", "bonds_made": "4 In–O"}, "saddle": {"its_unstable_mode_moves_most": "H", "hydrogen": [{"nearest_O_Å": 2.072, "its_metals": "Ga at 1.57 Å (4 O), In at 2.26 Å (5 O)", "Bader_charge_e": -0.43}], "atoms_within_3.5_Å_of_the_moving_H_xyz": "H 0.00 0.00 0.00; Ga -0.91 -1.19 0.47; O 0.12 2.01 -0.48; In 1.17 0.58 1.84; O 2.33 0.06 0.12; O -2.32 -0.27 -0.64; O 0.29 -1.40 1.99; In 1.62 0.93 -1.62; In -1.95 1.83 -0.49; O -0.76 -2.48 -0.93; O 0.43 0.33 -3.20; O -2.40 -1.62 1.69; O -0.30 1.14 3.26; O -2.80 1.29 1.59", "imaginary_wavenumber_cm⁻¹": 241}, "end": {"hydrogen_is": "H on metal", "hydrogen": [{"nearest_O_Å": 2.323, "its_metals": "Ga at 1.66 Å (4 O), In at 1.99 Å (5 O), In at 2.37 Å (5 O)", "Bader_charge_e": -0.47}]}, "end_over_the_start_eV": {"r²SCAN": 0.82, "HSE06": 0.68, "DD-PBE0": 0.68, "HISS": 0.53, "HSE06, relaxed": 0.65}, "barrier_eV": {"r²SCAN": 1.07, "HSE06": 0.95, "DD-PBE0": 0.95, "HISS": 0.84, "HSE06, relaxed": 0.93}, "barrier's_range_across_methods": {"eV": 0.23, "percent_of_their_mean": 24}, "zero-point_change_eV": 0.03, "rates": {"100 °C": {"prefactor_THz": 1.1, "log10_of_the_rate_per_second": {"r²SCAN": -2.4, "HSE06": -0.8, "DD-PBE0": -0.8, "HISS": 0.7, "HSE06, relaxed": -0.5}, "range_in_decades": 3.0, "H's_rate_over_D's": 1.1}, "250 °C": {"prefactor_THz": 1.4, "log10_of_the_rate_per_second": {"r²SCAN": 1.9, "HSE06": 3.0, "DD-PBE0": 3.0, "HISS": 4.0, "HSE06, relaxed": 3.2}, "range_in_decades": 2.2, "H's_rate_over_D's": 1.1}, "400 °C": {"prefactor_THz": 1.5, "log10_of_the_rate_per_second": {"r²SCAN": 4.2, "HSE06": 5.1, "DD-PBE0": 5.1, "HISS": 5.9, "HSE06, relaxed": 5.2}, "range_in_decades": 1.7, "H's_rate_over_D's": 1.1}}}, {"hop": "H moves among the metals", "saddles_on_the_way": 1, "H_moves_Å": [2.67], "film's_change": {"furthest_move": "O by 1.59 Å", "move_over_0.5_Å": "2 O, 2 In and 1 Ga", "bonds_broken": "4 In–O", "bonds_made": "4 In–O"}, "saddle": {"its_unstable_mode_moves_most": "H", "hydrogen": [{"nearest_O_Å": 2.209, "its_metals": "In at 1.91 Å (4 O), In at 2.38 Å (6 O)", "Bader_charge_e": -0.42}], "atoms_within_3.5_Å_of_the_moving_H_xyz": "H 0.00 0.00 0.00; In -0.36 1.34 1.31; O 2.09 0.34 -0.64; In 1.43 -1.85 -0.46; O -1.11 -0.45 2.12; O -1.51 2.10 -0.37; O -0.67 -2.44 -0.95; In -0.07 1.90 -2.00; O 1.31 0.60 2.42; In -1.56 -2.17 0.91; O -1.00 0.20 -2.75; O -2.92 -0.68 -0.19; O 0.57 -2.52 1.70; Ga 0.39 -1.16 3.03; In 3.11 0.63 1.09; In -2.29 -1.27 -2.14", "imaginary_wavenumber_cm⁻¹": 167}, "end": {"hydrogen_is": "H on metal", "hydrogen": [{"nearest_O_Å": 2.402, "its_metals": "In at 1.87 Å (4 O), In at 2.25 Å (5 O)", "Bader_charge_e": -0.47}]}, "end_over_the_start_eV": {"r²SCAN": 0.2, "HSE06": 0.06, "DD-PBE0": 0.05, "HISS": -0.08, "HSE06, relaxed": 0.05}, "barrier_eV": {"r²SCAN": 1.09, "HSE06": 0.99, "DD-PBE0": 0.98, "HISS": 0.92, "HSE06, relaxed": 0.98}, "barrier's_range_across_methods": {"eV": 0.17, "percent_of_their_mean": 17}, "zero-point_change_eV": 0.0, "rates": {"100 °C": {"prefactor_THz": 0.46, "log10_of_the_rate_per_second": {"r²SCAN": -3.1, "HSE06": -1.6, "DD-PBE0": -1.6, "HISS": -0.8, "HSE06, relaxed": -1.6}, "range_in_decades": 2.3, "H's_rate_over_D's": 1.5}, "250 °C": {"prefactor_THz": 0.41, "log10_of_the_rate_per_second": {"r²SCAN": 1.1, "HSE06": 2.1, "DD-PBE0": 2.1, "HISS": 2.7, "HSE06, relaxed": 2.2}, "range_in_decades": 1.6, "H's_rate_over_D's": 1.3}, "400 °C": {"prefactor_THz": 0.38, "log10_of_the_rate_per_second": {"r²SCAN": 3.4, "HSE06": 4.2, "DD-PBE0": 4.2, "HISS": 4.7, "HSE06, relaxed": 4.3}, "range_in_decades": 1.3, "H's_rate_over_D's": 1.2}}}]}], "note_on_the_runs": "A run of rough relaxations has up to four, with the time of all and the steps of the longest.", "run_times": ["rough r²SCAN relaxations of a search, in our DFT code, 11 runs (181 atoms): 116 to 529 s each on 8 vCPUs (AMD EPYC, Intel Xeon).", "rough r²SCAN bands, with their saddles and descents, in our DFT code, 55 runs (181 atoms): 143 to 3,302 s each on 8 vCPUs (AMD EPYC, Intel Xeon).", "rough r²SCAN relaxations of a search, in our DFT code, 4 runs (181 atoms): 453 to 550 s each on 4 vCPUs (AMD EPYC).", "r²SCAN saddle search and single point, in our DFT code, 6 runs (181 atoms): 214 to 501 s each on 8 vCPUs (AMD EPYC).", "single points in HSE06, DD-PBE0, HISS, with the search for lower states, in our DFT code, 10 runs (181 atoms): 44 to 73 s each on one H100.", "HSE06 saddle search and single point, in our DFT code, 5 runs (181 atoms): 33 to 38 s each on one H100.", "r²SCAN relaxation and single point, in our DFT code, 5 runs (181 atoms): 173 to 850 s each on 8 vCPUs (AMD EPYC, Intel Xeon).", "HSE06 relaxation and single point, in our DFT code, 5 runs (181 atoms): 25 to 33 s each on one H100.", "the whole cell's rough r²SCAN force constants, by finite differences, in our DFT code, 7 runs (181 atoms): 226 to 268 s each on one H100."]}